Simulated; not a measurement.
{"formula": "Ag5IO6", "space_group": "R-3c", "property": "orbital make-up of the electronic states", "method": {"name": "r²SCAN, with Löwdin's projections of the states", "program": "our DFT code", "known_error": "In our tests on 61 crystals, our DFT code and VASP agreed within 0.05 eV on a centre and 1 point on a share nine times in ten, but another choice of orbitals often changes a share by 10 to 60% of itself, and typically moves a centre by 0.1 eV, or by 0.3 for an early metal's d and 0.7 for a metal's p."}, "notes": ["Our DFT code projects the states on free atoms' orbitals, made orthogonal by Löwdin's method, and our own script averages over energy, so counts and shares are approximate.", "A shell's centre is the mean energy of the middle 80% of its filled states, over all its element's atoms, and its marks are the means around their 10% and 90% points. Its count includes its share of the bonds, so a formally empty shell has one too.", "What a shell has below the lowest energy that is counted, as in the 2s bands of N, O and F, is left out, so its count can be short.", "Energies are from the valence-band top, and states are counted down to −12 eV. A shell may have gaps between its marks, so its centre is a mean and needn't be a level. Weight in a distant band can pull a mark far out, and the centre too.", "The shares of the highest filled and the lowest empty state are means over any states that are degenerate with them. Those within 0.3 eV can differ, since a flatter band nearby can outweigh that state.", "These states are calculated without spin–orbit coupling, which would split I 5p."], "caution": "Some of these results are doubtful; see the notes after them.", "structure": {"cell": {"a": 5.9, "c": 32.557}, "sites": [["Ag", "12c", 0, 0, 0.1486], ["Ag", "18e", 0.2962, 0, 0.25], ["I", "6b", 0, 0, 0], ["O", "36f", 0.051, 0.2873, 0.4666]], "relaxed_in": "r²SCAN", "starting_structure": "a measured one from the Crystallography Open Database"}, "values": {"filled_shells": {"Ag 4d": {"electrons_per_atom": 9.8, "centre_eV": -2.37, "lower_mark_eV": -4.0, "upper_mark_eV": -1.0}, "I 5p": {"electrons_per_atom": 1.5, "centre_eV": -7.09, "lower_mark_eV": -7.5, "upper_mark_eV": -3.7}, "O 2p": {"electrons_per_atom": 5.0, "centre_eV": -3.57, "lower_mark_eV": -6.8, "upper_mark_eV": -0.7}}, "shares_within_0.3_eV_of_the_valence_band_top_percent": {"O 2p": 50, "Ag 4d": 45, "the rest": 5}, "shares_within_0.3_eV_of_the_conduction_band_bottom_percent": {"Ag 4d": 27, "O 2p": 23, "the rest": 50}, "shares_of_the_highest_filled_state_percent": {"O 2p": 52, "Ag 4d": 43, "the rest": 5}, "shares_of_the_lowest_empty_state_percent": {"Ag 4d": 33, "O 2p": 20, "the rest": 46}}, "ground_state": {"method": "r²SCAN", "program": "our DFT code", "energy_above_hull_meV_per_atom": 0, "magnetic_order": "none"}, "notes_on_the_results": {"notes": ["The rest of the states lies in shells that aren't named, such as most elements' outer s, or in no orbital, as between the atoms. At the conduction-band bottom it is so large that the named shells are a poor description. Most metals' empty p shells aren't projected on, so their neighbours' counts and shares take in part of that weight.", "The remaining notes are on the crystal's structure and ground state.", "The ground state's band edges weren't searched for again with spin–orbit coupling, so its gap with that may be too wide.", "In r²SCAN, a gap as narrow as this crystal's is often half the real one, or less."]}, "run_times": {"this_property": ["Our DFT code, r²SCAN single point with density of states (24 atoms, 6×6×6 k-mesh, 11×11×11 k-mesh for the density of states): 52 s on 16 vCPUs (AMD EPYC)."]}}